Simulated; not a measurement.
{"material": "amorphous Ge₂₈In₈Te₅₉Se₅", "family": "selector and phase-change alloys", "design": {"base": "Te", "second": "In", "second_percent": 8, "third": "Se", "third_percent": 5, "fourth": "Ge", "fourth_percent": 28}, "nominal_atomic_percent": {"Ge": 28.0, "In": 8.0, "Se": 5.0, "Te": 59.0}, "method": "A learned potential (a NEP) cooled 6 melts of about 100 atoms (starting temperature 1200 K) at 0.7 K/ps, under 0.3 GPa, and another, PET-MAD, annealed them. r²SCAN+rVV10 then relaxed each glass's atoms and volume at 0 K. The melts were cooled under a load, which was chosen to bring six trial glasses near their measured densities. So fast a quench leaves more disorder than a real glass has, and the composition may really crystallise or unmix. The cells were relaxed in r²SCAN+rVV10 at one k-point, without spin, first by VASP and then more tightly by our DFT code, which moved a cell's atoms by up to 0.76 Å. The density, the neighbours, the spectrum and HSE06's levels are our DFT code's, of the cells as it left them. The moduli, the formation energy and any dielectric constant are VASP's, of the cells as VASP had left them. A cell counts as relaxed if no force is over 0.15 eV/Å. A learned potential proposes how the ions follow a strain or a field, and directions in which it slides are pinned. That can leave one cell's modulus a fifth too high. The moduli are Voigt's averages, an upper bound. Neighbours are counted within 0.4 Å of the sum of their covalent radii but not across four-membered rings, and their means are over the atoms. The mean bond length averages each kind of bond's median. The formation energy is from the elements' crystals and molecules, whose runs had their own cutoff and k-meshes, with no correction. The electrons' responses are plain r²SCAN's. The spectrum is our DFT code's, of independent electrons on a 2×2×2 mesh, with the empty bands raised by HSE06's shift. Tauc's line is fitted where α is 100,000 to 400,000 per cm. The index is at 1550 nm, from that spectrum alone. The index leaves out the defects' absorption, below the Tauc gap or under 0.25 eV in r²SCAN. A nearly gapless cell's index can be a fifth from the others'. In plain r²SCAN the mean gap of the cells is 0.37 eV at Γ, but 0.22 eV on the spectrum's mesh, so a gap at Γ can overstate a cell's band gap.", "check_against_measurements": {"summary": "Against measurements on chalcogenide films and glasses, this method's mean error, and its root-mean-square error in a change, were: density 3% low and 4% (32 cases, and 1 with no value); Young's modulus 14% low and 20% (32 cases); index 7% high and 11% (18 cases); dielectric constant κ 4% high and 24% (8 cases, and 2 with no value); Tauc gap 22% low and 29% (27 cases). Over amorphous materials of all sorts, they were 1% high and 2% for 50 bond lengths, and 1% high and 13% for 53 coordination numbers. Between like materials the Tauc gap did no better than predicting no change. There were too few cases to judge dielectric constant κ. No formation energy or thermal conductivity was compared. The check didn't have our DFT code's relaxation, spectra and levels, so the errors with those are untested.", "properties": {"density": {"bar": "met", "least_change_taken_as_resolved": "10%"}, "Young's modulus": {"bar": "missed, with an error in a change of 20%, against a bar of 13% and 44% for predicting no change", "least_change_taken_as_resolved": "22%"}, "refractive index": {"bar": "missed, with an error in a change of 11%, against a bar of 3.5% and 22% for predicting no change", "least_change_taken_as_resolved": "13%"}, "mean bond length": {"bar": "missed, with an error in a change of 2.7% among films, against a bar of 2% and 22% for predicting no change", "least_change_taken_as_resolved": "4%"}, "mean coordination number": {"bar": "missed, with an error in a change of 13% (15% among films), against a bar of 10% and 69% for predicting no change", "least_change_taken_as_resolved": "17%"}}, "failed": {"Tauc gap, between like materials": "an error in a change of 29%, against a bar of 9% and 24% for predicting no change"}}, "density_g_per_cm3": {"mean": 5.479, "standard_error": 0.043, "cells": 6}, "youngs_modulus_gpa": null, "refractive_index": null, "static_dielectric_constant": {"mean": 24.922, "standard_error": 1.589, "cells": 2}, "tauc_gap_ev": {"mean": 0.536, "standard_error": 0.038, "cells": 6}, "mean_coordination": {"mean": 2.883, "standard_error": 0.017, "cells": 6}, "mean_bond_length_angstrom": {"mean": 2.708, "standard_error": 0.008, "cells": 6}, "formation_energy_ev_per_atom": {"mean": -0.036, "standard_error": 0.003, "cells": 6}, "reuss_lower_bound_on_youngs_modulus_gpa": null, "neighbours": {"Ge": {"Ge": {"number": 0.202, "median_distance_angstrom": 2.532}, "Se": {"number": 0.31, "median_distance_angstrom": 2.428}, "Te": {"number": 3.024, "median_distance_angstrom": 2.668}}, "In": {"Ge": {"number": 0.062, "median_distance_angstrom": 2.619}, "Se": {"number": 0.417, "median_distance_angstrom": 2.659}, "Te": {"number": 3.688, "median_distance_angstrom": 2.854}}, "Se": {"Ge": {"number": 1.733, "median_distance_angstrom": 2.428}, "In": {"number": 0.667, "median_distance_angstrom": 2.659}}, "Te": {"Ge": {"number": 1.435, "median_distance_angstrom": 2.668}, "In": {"number": 0.5, "median_distance_angstrom": 2.854}, "Te": {"number": 0.497, "median_distance_angstrom": 2.859}}}, "spectrum": {"note": "Near and below the gap it includes the defect states that so fast a quench leaves. There one cell's transition can dominate, and so coarse a mesh can exaggerate it. Points that those lowest transitions dominate are left out.", "photon_energy_ev": [1.0, 1.5, 2.0, 2.5, 3.0, 3.5], "epsilon_2": [6.273, 10.521, 12.574, 13.245, 13.299, 13.081]}, "each_cells_hse06_gap_between_levels_at_gamma_ev": [0.462, 0.764, 0.555, 0.613, 0.397, 0.67], "hse06_shift_of_the_spectrum_ev": 0.286, "each_cells_refractive_index": [4.196, 4.11, null, 3.983, 4.54, 4.556], "notes_on_the_results": {"why_null": "Values of refractive_index and each_cells_refractive_index that aren't known to be sound are left out. Values of youngs_modulus_gpa and reuss_lower_bound_on_youngs_modulus_gpa that aren't known to be sound are left out.", "remarks": ["Cell 1 gave no response to a field. As VASP had left it, its gap in r²SCAN is under 0.25 eV, which is too narrow for a finite field.", "Cell 3 gave no response to a field. As VASP had left it, its gap in r²SCAN is under 0.25 eV on the spectrum's finer mesh, which is too narrow for a finite field, and its response is left out.", "HSE06's highest filled and lowest empty levels at Γ may be a defect's.", "HSE06's shift is how much further apart it puts the six levels on each side of the gap, on average, than r²SCAN does.", "Tauc's line is fitted to the cells' mean r²SCAN spectrum of independent electrons, raised by HSE06's shift, where α is 100,000 to 400,000 cm⁻¹.", "The cells that have a spectrum have a mean density of 5.479 g/cm³."]}, "run_times": ["melt and quench on a learned NEP in LAMMPS, and an anneal on PET-MAD-S 1.6, 6 runs (100 atoms): 807 to 1,306 s each on 4 vCPUs (AMD EPYC, Intel Xeon).", "r²SCAN+rVV10 relaxation in our DFT code, 6 runs (100 atoms): 88 to 181 s each on 8 vCPUs (AMD EPYC, Intel Xeon).", "r²SCAN optical spectrum and HSE06 levels in our DFT code, 6 runs (100 atoms): 124 to 192 s each on 16 vCPUs (AMD EPYC, Intel Xeon)."]}